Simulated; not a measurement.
{"formula": "YAgIn", "space_group": "P-62m", "property": "relaxed structure and formation energy", "method": {"name": "r²SCAN", "program": "dft", "known_error": "On alloys and other crystals with few anions or none in our tests, it missed measured formation enthalpies by 0.05 eV per atom and volumes by 1.5% on average. Its competing phases and elements may have used any of our builds. Put on one zero, their energies agreed within 0.13 meV per atom in nine of ten, but about one magnetic run in fifty ended in another state."}, "notes": ["The hull is built from a list of measured and predicted phases of these elements, in the same method. Most of those were relaxed by a learned potential and then loosely by DFT, which in a few left the potential's cell as it was.", "In our tests the cohesive energies of 22 transition metals missed by 0.4 eV per atom on average, and a compound carries its elements' errors in proportion.", "The states at the Fermi level are averaged over about 0.1 eV.", "A label such as Ag1 counts that element's sites, in the structure's order.", "The formation energy is relative to hcp Y (ferromagnetic in r²SCAN, unlike the real metal; the moments lower that metal by about 40 meV per Y atom), fcc Ag and tetragonal In.", "Our list of phases has no other structure of this formula, so none was compared."], "structure": {"cell": {"a": 7.805, "c": 3.95}, "sites": [["Y", "3f", 0.4043, 0, 0], ["Ag", "1a", 0, 0, 0], ["Ag", "2d", "1/3", "2/3", 0.5], ["In", "3g", 0.7378, 0, 0.5]], "relaxed_in": "r²SCAN", "before_relaxation": {"source": "a calculated one from the Open Quantum Materials Database", "space_group": "P-62m", "cell": {"a": 7.845, "c": 3.955}, "sites": [["Y", "3f", 0.4038, 0, 0], ["Ag", "1a", 0, 0, 0], ["Ag", "2d", "1/3", "2/3", 0.5], ["In", "3g", 0.7361, 0, 0.5]]}}, "values": {"formation_energy_eV_per_atom": -0.515, "energy_above_hull_meV_per_atom": 0, "cohesive_energy_eV_per_atom": 3.64, "band_gap_eV": 0.0, "states_at_fermi_level_per_eV_per_atom": 0.39, "unenhanced_sommerfeld_coefficient_mJ_per_K2_per_mol_of_atoms": 0.92, "density_g_per_cm3": 7.45, "volume_Å3_per_atom": 23.15, "magnetic_order": "none", "dimensions_of_bonding": 3, "is_polar": false, "nearest_neighbours_Å": {"Ag–In": 2.84, "Y–Ag": 3.09}, "neighbours": {"Y": "5 Ag (4 at 3.09 and 1 at 3.16 Å) and 6 In (2 at 3.27 and 4 at 3.40 Å)", "Ag1": "6 In at 2.84 Å and 3 Y at 3.16 Å", "Ag2": "3 In at 2.92 Å and 6 Y at 3.09 Å", "In": "4 Ag (2 at 2.84 and 2 at 2.92 Å) and 6 Y (2 at 3.27 and 4 at 3.40 Å)"}, "shortest_distances_of_other_pairs_Å": {"In–In": 3.55, "Y–Y": 3.95, "Ag–Ag": 3.95}, "lowest_mixture_of_other_formulas": [{"formula": "Y2AgIn3", "space_group": "P3m1", "share_of_atoms": 0.667, "formation_energy_eV_per_atom": -0.57, "structure_is_by_analogy": true}, {"formula": "YAg2", "space_group": "I4/mmm", "share_of_atoms": 0.333, "formation_energy_eV_per_atom": -0.315, "structure_is_from": "the Materials Project"}], "energy_above_that_mixture_meV_per_atom": -31}, "notes_on_the_results": {"notes": ["DFT reaches this structure both by itself and after a learned potential has taken the relaxation's first steps. No distortion of lower symmetry was looked for, except any that an order of spins or orbitals brings, so the crystal may be unstable against one.", "The relaxed crystal is itself among the listed phases, one built by analogy with a form of YAuIn.", "No lower state came from starting with parallel or opposed spins."]}, "run_times": {"relaxation_and_ground_state": ["The learned potential PET-MAD, first guess at the structure, which DFT may not use (9 atoms): 11 s on 4 vCPUs (Intel Xeon).", "r²SCAN single point, 11 runs (9 atoms): from 9 s (225 k-points, light settings) to 45 s (225 k-points, spin-polarised, light settings) on 4 vCPUs (AMD EPYC), summing to 3.5 min.", "r²SCAN single point, 4 runs (18 atoms, spin-polarised, light settings): from 15 s (5×5×5 k-mesh) to 30 s (162 k-points) on 16 vCPUs (AMD EPYC), summing to 97 s.", "r²SCAN relaxation, 4 runs (9 atoms): from 20 s (250 k-points, 3 steps) to 59 s (225 k-points, 10 steps) on 4 vCPUs (AMD EPYC), summing to 2.4 min.", "r²SCAN relaxation (9 atoms, 637 k-points, 5 steps): 18 s on 16 vCPUs (AMD EPYC).", "r²SCAN single point with band energies (9 atoms, 250 k-points, bands at 128 k-points): 13 s on 16 vCPUs (AMD EPYC).", "Together these used 58 vCPU-minutes."]}}